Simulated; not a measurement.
{"formula": "BaEr2Se4", "space_group": "Pnma", "property": "orbital make-up of the electronic states", "method": {"name": "r²SCAN+rVV10, with Löwdin's projections of the states", "program": "our DFT code", "known_error": "In our tests on 61 crystals, our DFT code and VASP agreed within 0.05 eV on a centre and 1 point on a share nine times in ten, but another choice of orbitals often changes a share by 10 to 60% of itself, and typically moves a centre by 0.1 eV, or by 0.3 for an early metal's d and 0.7 for a metal's p."}, "notes": ["Our DFT code projects the states on free atoms' orbitals, made orthogonal by Löwdin's method, and our own script averages over energy, so counts and shares are approximate.", "A shell's centre is the mean energy of the middle 80% of its filled states, over all its element's atoms, and its marks are the means around their 10% and 90% points. Its count includes its share of the bonds, so a formally empty shell has one too.", "Energies are from the valence-band top, and states are counted down to −17 eV. A shell may have gaps between its marks, so its centre is a mean and needn't be a level. Weight in a distant band can pull a mark far out, and the centre too.", "The shares of the highest filled and the lowest empty state are means over any states that are degenerate with them. Those within 0.3 eV can differ, since a flatter band nearby can outweigh that state.", "The rest of the states lies in shells that aren't named, such as most elements' outer s, or in no orbital, as between the atoms. Most metals' empty p shells aren't projected on, so their neighbours' counts and shares take in part of that weight.", "The empty d shell of Ba is projected on for the shares, and not for the counts.", "The d shells of Ba and Er are wide enough to take in part of the neighbours' states, so their weight in the filled states can be too high.", "These states are calculated without spin–orbit coupling, which would split Ba 5p and Se 4p.", "The remaining notes are on the crystal's structure and ground state.", "Er is calculated as trivalent, with its 4f electrons held in the core, so their moment and levels are left out. Its PAW file is pslibrary's, regenerated with an added f projector that was set by agreement with VASP.", "The gap in r²SCAN+rVV10 is typically 20 to 30% too narrow, by our tests."], "values": {"filled_shells": {"Ba 5p": {"electrons_per_atom": 6.0, "centre_eV": -12.49, "lower_mark_eV": -13.1, "upper_mark_eV": -11.5}, "Er 5d": {"electrons_per_atom": 1.8, "centre_eV": null, "lower_mark_eV": null, "upper_mark_eV": -1.2}, "Se 4p": {"electrons_per_atom": 4.9, "centre_eV": -1.9, "lower_mark_eV": -3.3, "upper_mark_eV": -0.8}}, "shares_within_0.3_eV_of_the_valence_band_top_percent": {"Se 4p": 93, "Er 5d": 3, "Ba 5d": 1, "the rest": 2}, "shares_within_0.3_eV_of_the_conduction_band_bottom_percent": {"Er 5d": 53, "Ba 5d": 35, "Se 4p": 4, "the rest": 8}, "shares_of_the_highest_filled_state_percent": {"Se 4p": 96, "Er 5d": 2, "the rest": 2}, "shares_of_the_lowest_empty_state_percent": {"Er 5d": 54, "Ba 5d": 36, "Se 4p": 2, "the rest": 9}}, "structure": {"cell": {"a": 12.664, "b": 4.136, "c": 14.964}, "sites": [["Ba", "4c", 0.2403, 0.25, 0.1653], ["Er", "4c", 0.0633, 0.25, 0.3914], ["Er", "4c", 0.0796, 0.25, 0.9006], ["Se", "4c", 0.0855, 0.25, 0.5766], ["Se", "4c", 0.294, 0.25, 0.8398], ["Se", "4c", 0.3749, 0.25, 0.5252], ["Se", "4c", 0.4754, 0.25, 0.2832]], "relaxed_in": "r²SCAN+rVV10", "starting_structure": "a measured one from the Crystallography Open Database"}, "ground_state": {"method": "r²SCAN+rVV10", "program": "our DFT code", "energy_above_hull_meV_per_atom": 0, "magnetic_order_without_4f_moments": "none"}, "notes_on_the_results": {"notes": ["Part of Er 5d lies far down, among the s bands, which pull its lower mark down to −11.8 eV, and can pull its centre too, which comes out at −3.20 eV, so neither is given as a value.", "The highest energy at which Ba 5p holds most of the states is −12.19 eV, with no empty range between that and the next filled states."]}, "run_times": {"this_property": ["Our DFT code, r²SCAN+rVV10 single point with density of states, 2 runs (28 atoms, 54 k-points, 280-point k-mesh for the density of states): 4.8 to 6.2 min each on 16 vCPUs (AMD EPYC).", "Of these, the runs added for the analysis of the shells (methods run: r²SCAN+rVV10) used 77 vCPU-minutes.", "Of these, the runs added for the analysis of the band edges (methods run: r²SCAN+rVV10) used 99 vCPU-minutes.", "A calculation may also rest on runs that weren't added for it."]}}